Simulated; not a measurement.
{"step": "SiH2Cl* → SiHCl* + H*", "face": "Ir(111)", "about": "Part of a network of reactions for the thermal atomic layer deposition of Ir on itself. The slab was cut from the crystal at rev-vdW-DF2's lattice (a = 3.859 Å), and is 11.1 Å thick, with its lowest 67% of atoms held. In rev-vdW-DF2's tests of this slab with Cl, CO and an adatom, a finer k-mesh than the energies' moved an energy of adsorption by up to 0.02 eV (1.0%), a wider cell (where the site was the same) by 0.05 eV (2.3%), and more held layers by 0.06 eV (2.9%), where the percentages are of those energies' mean size.", "method": "Plane-wave PAW DFT in our DFT code. rev-vdW-DF2 made the structures and vibrations, from starts that learned potentials proposed, and r²SCAN+rVV10, optB88-vdW and RPBE are single points on those structures. optB88-vdW is close kin to rev-vdW-DF2, so their agreement shows little, and RPBE has no dispersion, so it binds large fragments too weakly. A star marks what is adsorbed. Each fragment is alone in its cell on a clean face, where a film that grows is crowded and rough. Energies are electronic, with no zero-point energy unless they say so. The slab is Ir96, with its lowest 64 atoms held, in a cell of 1.03 nm² by 27.5 Å, with a dipole correction. Its k-mesh is 2×2 shifted for structures and 3×3 shifted for energies, which are extrapolated from a Gaussian smearing of 0.2 eV. Each energy had a search for lower electronic states. rev-vdW-DF2's also tested for a magnet, and the other methods have spin only where it found one. Wavenumbers are with the slab held still, so by the reduced mass the stretch of a bond to one of its atoms is too low, by up to about half where that atom is much the lighter. Reactants and products are each at their lowest found, and apart, from runs that aren't among those timed here. Atoms count as bonded within 1.22 times the sum of their covalent radii plus 0.1 Å, and hollows of different stacking aren't told apart.", "search": "The learned potential PET-MAD began 18 scans and 40 guesses with the bonds half made, and refined the lowest, which it also tried at 24 other places. Another learned potential climbed from 32 copies of the lowest tops. DFT tried 1 of the lowest paths, and a lower one may exist. Moves between sites and conformers are taken to be faster than the step. One calculator jumped between all these structures, which is the likely cause of any warning on its trajectory's energy.", "known_errors": ["Against 15 barriers of small molecules on Ru, Rh, Ir and NiAl, derived from measurements (three are those of functionals that match molecular beams, one of them RPBE), the mean absolute error was 0.41 eV (46% of the mean size) in rev-vdW-DF2, 0.50 (55%) in r²SCAN+rVV10, 0.35 (39%) in optB88-vdW and 0.16 (18%) in RPBE. On average rev-vdW-DF2 put the 7 from the gas 0.56 eV (77%) too low, the 5 splittings on the surface 0.29 eV (31%) too low and the 3 recombinations 0.28 eV (22%) too high. In rev-vdW-DF2, 29 differences between them of over 0.2 eV (0.87 on average) were 58% off, and 86% had the right sign. So rev-vdW-DF2 missed our pass mark (0.2 eV and 25%, with differences under 50% off and 85% right in sign). RPBE met it. Trends between faces are barely tested. No measured case had a halogen, a precursor or a large ligand, or was on Mo or a silicide.", "A random 162 steps were searched again on PET-MAD alone, about three times as hard and from another seed. In rev-vdW-DF2 its top was over 0.1 eV lower (about 14% of a typical barrier) in 24, and that much higher in 11. Only 10 of the lower ones were converged saddles that lead to the products, and those were at most 0.5 eV lower.", "As a test of the program alone, VASP made r²SCAN+rVV10 single points on the same structures for 1099 steps of smaller fragments without spin. Its barriers differed from our DFT code's by a mean 0.004 eV (0.6% of their mean size), and by at most 0.03."], "outcome": "The top is a saddle that was converged on DFT's forces, with a negative curvature along its mode. DFT relaxations from its two sides gave the structures before and after it. Those could stop at 0.05 eV/Å, so either may be a shelf and no true minimum. The saddle's mode hardly changes the reacting Si–H distance, so it's mainly another motion, such as a turn, a slide or an approach to the slab.", "top_above_the_reactants_eV": {"rev-vdW-DF2": 0.07, "r²SCAN+rVV10": 0.06, "optB88-vdW": 0.1, "RPBE": 0.09, "range": "0.04 eV, of values near zero (0.04 eV without RPBE)"}, "reaction_energy_eV": {"rev-vdW-DF2": -0.94, "r²SCAN+rVV10": -1.09, "optB88-vdW": -0.84, "RPBE": -0.87, "range": "0.25 eV, 27% of their mean size (0.25 eV without RPBE)", "signs": "agree"}, "rates": {"about": "By transition-state theory, at kT/h over the highest in free energy of the top and the two sides, with no tunnelling, diffusion or count of equivalent paths. Where two fragments meet, a constant is per site, and is to be multiplied by both coverages. The adsorbate's atoms vibrate harmonically on a rigid slab, with imaginary modes and those under 50 cm⁻¹ raised to that, which understates the entropy of what is loosely bound.", "°C": [200, 300, 400], "forward": {"rev-vdW-DF2_zero_point_change_to_the_top_eV": -0.02, "rev-vdW-DF2_prefactor_over_the_top_at_300_°C_per_s": "2.1e+12", "log10_rate_constant_per_s": {"rev-vdW-DF2": [11.8, 11.9, 12.0], "r²SCAN+rVV10": [11.9, 12.0, 12.1], "optB88-vdW": [11.5, 11.7, 11.8], "RPBE": [11.6, 11.7, 11.8], "range": [0.4, 0.3, 0.3], "range_without_RPBE": [0.4, 0.3, 0.3]}}, "backward": {"rev-vdW-DF2_zero_point_change_to_the_top_eV": 0.01, "rev-vdW-DF2_prefactor_over_the_top_at_300_°C_per_s": "4.2e+12", "log10_rate_constant_per_s": {"rev-vdW-DF2": [1.7, 3.6, 5.0], "r²SCAN+rVV10": [0.3, 2.4, 3.9], "optB88-vdW": [2.6, 4.3, 5.6], "RPBE": [2.2, 4.0, 5.3], "range": [2.3, 1.9, 1.7], "range_without_RPBE": [2.3, 1.9, 1.7]}}}, "in_rev-vdW-DF2": {"apart": {"SiH2Cl*": "Si to 1 Ir; Cl to 1 Ir", "H*": "H to 1 Ir", "SiHCl*": "Si to 3 Ir; Cl to 1 Ir"}, "along_the_path": {"before": {"eV_against_the_top_on_the_structures_mesh": -0.06, "parting_Si1–H3_Å": 1.49, "bonded": "Si to 1 Ir; Cl to 1 Ir"}, "top": {"eV_against_the_top_on_the_structures_mesh": 0.0, "parting_Si1–H3_Å": 1.51, "bonded": "Si to 1 Ir; Cl to 1 Ir"}, "after": {"eV_against_the_top_on_the_structures_mesh": -0.92, "parting_Si1–H3_Å": 2.32, "bonded": "Si to 3 Ir; H to 1 Ir; Cl to 1 Ir"}}, "at_the_top": {"bonds_to_the_slab_Å": {"Si1–Ir(s)": [2.31], "Cl4–Ir(s)": [2.5]}, "own_bonds_Å": {"Si1–H2": 1.5, "Si1–H3": 1.51, "Si1–Cl4": 2.21}, "bader_charge_e": 0.48, "bader_charges_e": {"Si1": 2.31, "H2": -0.61, "H3": -0.62, "Cl4": -0.59}, "work_function_eV": {"clean": 5.75, "with_it": 5.4}, "d_band_centre_of_the_bonded_atoms_when_clean_eV": -2.13, "largest_move_of_a_slab_atom_Å": 0.09, "wavenumbers_cm-1": "125i 76 88 174 292 361 371 614 735 868 2046 2120", "structure_Å": "Si1 0.00 0.00 2.26; H2 -0.92 0.28 3.41; H3 1.36 0.54 2.61; Cl4 0.45 -2.14 2.56; Ir(s) -0.78 0.21 0.09; Ir(s) 0.59 -2.20 0.06"}}, "run_times": ["a search for a fragment's poses with the learned potential PET-MAD (100 atoms): 189 s on 16 vCPUs (AMD EPYC).", "a search for a step's saddles with the learned potential PET-MAD (100 atoms): 1,672 s on 16 vCPUs (AMD EPYC).", "rev-vdW-DF2 search for a saddle and its ends in our DFT code, with the learned potential PET-MAD choosing the steps (100 atoms): 544 s on 16 vCPUs (AMD EPYC).", "rev-vdW-DF2 relaxation of a slab in our DFT code (96 atoms): 58 s on 16 vCPUs (AMD EPYC).", "rev-vdW-DF2 single point on a slab in our DFT code, with a search for lower electronic states, 3 runs (96 to 100 atoms): 30 to 556 s each on 16 vCPUs (AMD EPYC).", "r²SCAN+rVV10 single point on a slab in our DFT code, with a search for lower electronic states, 2 runs (96 to 100 atoms): 206 to 811 s each on 16 vCPUs (AMD EPYC, Intel Xeon).", "optB88-vdW single point on a slab in our DFT code, with a search for lower electronic states, 2 runs (96 to 100 atoms): 52 to 264 s each on 16 vCPUs (AMD EPYC, Intel Xeon).", "RPBE single point on a slab in our DFT code, with a search for lower electronic states, 2 runs (96 to 100 atoms): 39 to 181 s each on 16 vCPUs (AMD EPYC, Intel Xeon).", "searches for saddles and their ends with a learned potential, and not DFT (100 atoms): 17 s on one shared H100.", "rev-vdW-DF2 force constants of an adsorbate by finite differences in our DFT code (100 atoms): 1,688 s on 16 vCPUs (Intel Xeon)."]}